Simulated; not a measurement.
{"formula": "VRuIr6", "space_group": "P4/mmm", "property": "electric field gradients and quadrupole couplings", "method": {"name": "r²SCAN", "program": "dft", "known_error": "These runs use's own PAW data, which differ from the ground state's."}, "notes": ["The gradients are for atoms at rest. Vzz is the tensor's principal value of largest size. A coupling is the size of eQVzz/h, for the isotope's tabulated quadrupole moment Q (Stone, IAEA, INDC(NDS)-0833, 2021). A site's number counts its element's sites in the structure's order.", "Spin–orbit coupling is left out, which can move the gradients at and beside Ir. In our tests it moved some heavy elements' by next to nothing, and Bi's in Bi₂Se₃ by over half."], "caution": "Some of these results are doubtful; see the notes after them.", "values": {"sites": {"V": {"Vzz_1e21_V_per_m2": -0.55, "asymmetry": 0.0, "isotope": "51V", "quadrupole_coupling_size_MHz": 0.688, "highest_NQR_line_MHz": 0.147}, "Ru": {"Vzz_1e21_V_per_m2": 1.91, "asymmetry": 0.0, "isotope": "101Ru", "quadrupole_coupling_size_MHz": 21.3, "highest_NQR_line_MHz": 6.39}, "Ir1": {"Vzz_1e21_V_per_m2": -2.72, "asymmetry": 0.41, "Vzz_axis": "along c", "isotope": "191Ir", "quadrupole_coupling_size_MHz": 53.7, "highest_NQR_line_MHz": 27.6}, "Ir2": {"Vzz_1e21_V_per_m2": 1.36, "asymmetry": 0.61, "Vzz_axis": "at right angles to c", "isotope": "191Ir", "quadrupole_coupling_size_MHz": 26.9, "highest_NQR_line_MHz": 14.2}}}, "structure": {"cell": {"a": 5.402, "c": 3.82}, "sites": [["V", "1a", 0, 0, 0], ["Ru", "1c", 0.5, 0.5, 0], ["Ir", "2f", 0, 0.5, 0], ["Ir", "4k", 0.2489, 0.2489, 0.5]], "relaxed_in": "r²SCAN", "starting_structure": "a calculated one from the Alexandria database"}, "ground_state": {"method": "r²SCAN", "program": "dft", "energy_above_hull_meV_per_atom": 46, "magnetic_order": "none"}, "notes_on_the_results": {"notes": ["By Löwdin's projections in the DFT code, Ir1's d orbitals hold 7.86 electrons, and dxy + dx²−y² − (dxz + dyz)/2 − dz² is +0.02, with z along the axis of Vzz; Ir2's d orbitals hold 7.86 electrons, and dxy + dx²−y² − (dxz + dyz)/2 − dz² is 0.00, with z along the axis of Vzz. These counts move charge from anions to cations, so they compare only between sites with like neighbours, and to about 0.03 electron. A positive imbalance makes Vzz more positive, but uneven p orbitals, which aren't counted, often outweigh it.", "The gradient at Ir1 and Ir2 is less sure than the known error says.", "At V and Ru, a coarser mesh of k-points may change the gradient by up to a quarter, or by 0.04 × 10²¹ V/m² where it is small."]}, "run_times": {"this_property": ["r²SCAN single point with electric field gradients (8 atoms, 3,564 k-points): 84 s on 4 vCPUs (Intel Xeon).", "r²SCAN single point with electric field gradients on a coarser k-mesh as a check (8 atoms, 1,584 k-points): 2.8 min on 4 vCPUs (Intel Xeon).", "r²SCAN single point (8 atoms, 784 k-points): 23 s on 4 vCPUs (AMD EPYC).", "Together these used 18 vCPU-minutes."]}}